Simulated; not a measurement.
{"film": "amorphous In–Ga–Zn oxide (In:Ga:Zn = 3:2:1)", "defect": "one H in an oxygen vacancy", "method": "Plane-wave PAW DFT in VASP 6.6.1, with the potentials In_d, Ga_d_GW, Zn, O and H, at 450 eV, in a periodic amorphous cell of about 72 metal atoms, made self-consistent at the one k-point (¼, ¼, ¼). Each run begins with a rough one in PBEsol, which in a charged cell gives a BRMIX warning, as it starts from neutral atoms. Every run is a single point at a structure that r²SCAN relaxed in our DFT code, in a cell that a learned potential had quenched. A defect's structure is a minimum from a search about one site. It needn't be the lowest there, nor its charge the stable one. The cell has one defect for about 100 O, and a uniform background cancels any charge. Its O are matched to the perfect film's by the least movement, which also names any vacant site, and a distance from the defect is from the nearest of that site and its H. r²SCAN and LAK are meta-GGAs, and HSE06 is a screened hybrid. A quadrupole coupling, as NMR sees it, is C_Q = eQV_zz/h, where V_zz is the largest principal value in size of the electric field gradient at the nucleus, with the atoms at rest and no spin. η is that tensor's asymmetry, from 0 to 1, and near 1 the sign of C_Q means little. Q is 2.85783 for ²H, −25.58 for ¹⁷O, 772 for ¹¹⁵In, 107 for ⁷¹Ga and 122 for ⁶⁷Zn, in mb (Pyykkö, Mol. Phys. 116, 1328, 2018), the last good to 8%. The cores are frozen, so their polarisation is left out. The atoms described are any H, any hydroxyl's O, the nearest metal to any H on metal and, where electrons are trapped, the nearby metal or pair of metals whose spheres gain most s electrons in r²SCAN. Beside an H, those must also match the metals that hold the electrons in our DFT code. If that leaves no O or no metal, the most changed one is added, which is that within 4 Å whose 1s level the defect moves most, up or down. In, Ga and Zn count as bonded to O within 2.65, 2.35 and 2.5 Å, and to H within 2.45, 2.2 and 2.25, and H to O within 1.3.", "film's_making": "The film is modelled by 8 cubic, periodic and stoichiometric cells of 174 atoms, with no surface and no hydrogen of their own. A learned potential cooled each from a melt, at 10 K/ps from 1,900 to 700 K, at no pressure. r²SCAN relaxed the cells to zero pressure, though a cube keeps a shear stress of about 1 GPa, and aged them: it put a vacancy (neutral, and +2) or a proton at each O, or a hydride beside each metal atom, relaxed, undid that and relaxed again, and kept any form that was over 0.04 eV lower with no O–O or metal–metal bond. A wider search can still find lower ones. A sputtered or ALD film isn't made so, and its structure may differ.", "known_errors": "Against PySCF's r²SCAN with all electrons in 11 small molecules, the gradients at In, Ga and Zn were on average 10 to 12% too small with the usual potentials, and 2 to 4% with semicore ones, which free the next s and p shells. With either they were about 4% too small at O, and 3% too large at H. In four cells of amorphous InGaZnO₄, semicore potentials raised In's by 10%, Ga's by 9% and Zn's by 4%. No value here is corrected for that. In five defects' cells with the usual potentials, a cutoff of 600 eV or four k-points moved an element's in r²SCAN by under 1% on average. No larger cell was tried, and no second code has repeated a film.", "lab_check": "Against seven measured couplings of Zn, Ga and O in crystalline oxides and hydroxides, r²SCAN's median miss was 20%, which misses our bar of 15%, LAK's 20% and HSE06's 18%. r²SCAN's were 20 to 26% too small at three Ga, 43% at the one Zn, and up to 17% too large at three O. With semicore potentials, which we tried afterwards, its median miss was 18%. We found none at In or H, or in a film.", "series": "Quadrupole couplings: single H atoms in oxygen vacancies in amorphous In–Ga–Zn oxide (In:Ga:Zn = 3:2:1)", "cell": {"name": "cell 6, site 118", "atoms_with_no_defect": "In36 Ga24 Zn12 O102", "side_Å": 13.09, "film's_density_g/cm³": 6.15}, "charge": "−1", "hydrogen_is": "H on metal", "metals_about_the_vacant_site_in_the_perfect_film": "GaZn3", "atoms_within_4_Å_of_the_defect_or_described_below,_by_their_numbers_in_this_cell,_xyz_in_Å": "the vacant site: 0.52 0.00 3.43; H 173: 0.00 0.00 0.00; Zn 60: 0.99 1.04 2.49; Ga 54: 1.49 -0.45 -0.23; Ga 39: 1.95 -0.29 4.23; Zn 69: -1.70 -0.24 -0.78; Zn 62: -0.96 -1.19 2.68; O 133: -2.05 -0.32 1.26; O 73: -1.67 -0.29 4.51; O 113: 2.32 0.65 1.03; O 158: 1.78 0.04 -2.03; O 79: -0.98 -1.99 -1.57; O 120: -0.49 2.01 1.79; O 87: -1.08 0.76 -2.45; O 92: 0.34 -2.28 1.78; O 172: 1.37 -0.62 6.05; O 99: 1.81 -2.26 -0.54; O 109: 2.81 -1.89 3.93; Ga 40: -2.23 1.51 1.57; O 163: 1.58 3.01 3.21; O 125: 3.15 1.12 5.02; In 8: -0.72 -0.75 6.39; In 32: -0.10 -3.33 -0.07; In 13: -0.10 -0.99 -3.25; Ga 36: -2.33 1.53 4.83; In 19: 0.88 1.82 -2.97; O 142: -3.00 2.00 -0.06; In 14: 1.78 -3.39 2.87; Ga 38: 2.36 2.84 4.84; O 167: -1.20 3.08 4.79; O 117: 1.54 3.10 -1.53; O 159: -3.55 -1.16 -0.78; O 156: -2.43 -2.56 2.86", "about_this_form": ["Its H is bonded as at charge +1, and metals nearby trap the two further electrons. Except in Ga-rich films with no In, such forms nearly always lie over their site's form at +1 in HSE06, even with the Fermi level at the conduction edge."], "nuclei": [{"nucleus": "²H of atom 173", "is": "an H on metal", "neighbours_(and_how_many_O_each_metal_has)": "Ga at 1.57 Å (3 O), Zn at 1.88 Å (4 O); nearest O at 2.42 and 2.62 Å", "C_Q_MHz": {"r²SCAN": 0.085, "LAK": 0.088, "HSE06": 0.087}, "η": {"r²SCAN": 0.15, "LAK": 0.15, "HSE06": 0.15}}, {"nucleus": "¹⁷O of atom 73", "is": "the most changed O within 4 Å", "neighbours_(and_how_many_O_each_metal_has)": "Ga at 1.97 Å (5 O), In at 2.15 Å (6 O), Zn at 2.16 Å (4 O), Ga at 2.27 Å (5 O)", "from_the_defect_Å": 2.45, "in_the_perfect_film": "Ga at 1.89 Å (5 O), Ga at 1.91 Å (5 O), In at 2.08 Å (6 O)", "moved_from_there_Å": 0.61, "in_the_perfect_film_in_r²SCAN": {"C_Q_MHz": 5.37, "η": 0.12}, "C_Q_MHz": {"r²SCAN": 2.53, "LAK": 2.37, "HSE06": 2.69}, "η": {"r²SCAN": 0.68, "LAK": 0.75, "HSE06": 0.6}}, {"nucleus": "⁷¹Ga of atom 54", "is": "the nearest metal to an H on metal", "neighbours": "O at 1.86, 1.87 and 1.88 Å; H at 1.57 Å; nearest metal Zn at 3.15 Å", "from_the_defect_Å": 1.57, "in_the_perfect_film": "O at 1.84, 1.85, 1.87 and 1.88 Å; nearest metal Zn at 2.82 Å", "moved_from_there_Å": 0.15, "in_the_perfect_film_in_r²SCAN": {"C_Q_MHz": -13.6, "η": 0.99}, "C_Q_MHz": {"r²SCAN": -14.8, "LAK": -14.8, "HSE06": -15.2}, "η": {"r²SCAN": 0.77, "LAK": 0.78, "HSE06": 0.79}}, {"nucleus": "⁷¹Ga of atom 39", "is": "a metal with a share of the trapped electrons", "neighbours": "O at 1.84, 1.93 and 2.01 Å; nearest metal Zn at 2.39 Å", "from_the_defect_Å": 1.67, "in_the_perfect_film": "O at 1.80, 1.80, 1.89 and 1.89 Å; nearest metal Zn at 3.16 Å", "moved_from_there_Å": 0.18, "s_electrons_gained_in_r²SCAN": 0.13, "in_the_perfect_film_in_r²SCAN": {"C_Q_MHz": 20.6, "η": 0.52}, "C_Q_MHz": {"r²SCAN": -29.9, "LAK": -31.2, "HSE06": -31.2}, "η": {"r²SCAN": 0.87, "LAK": 0.84, "HSE06": 0.85}}, {"nucleus": "⁶⁷Zn of atom 60", "is": "a metal with a share of the trapped electrons", "neighbours": "O at 1.91, 2.01 and 2.17 Å; nearest metal Ga at 2.39 Å", "from_the_defect_Å": 1.48, "in_the_perfect_film": "O at 1.90, 1.93, 1.96, 2.17 and 2.33 Å; nearest metal Zn at 2.79 Å", "moved_from_there_Å": 0.65, "s_electrons_gained_in_r²SCAN": 0.09, "in_the_perfect_film_in_r²SCAN": {"C_Q_MHz": 22.7, "η": 0.78}, "C_Q_MHz": {"r²SCAN": 27.4, "LAK": 28.1, "HSE06": 28.5}, "η": {"r²SCAN": 0.91, "LAK": 0.93, "HSE06": 0.95}}], "other_atoms_within_4_Å": {"columns": "the atom (and its neighbours), its distance from the defect in Å, C_Q in MHz in the perfect film in r²SCAN, the same here in r²SCAN, LAK and HSE06, and η here in r²SCAN", "rows": ["Zn 69 (4 O and 1 H, was 5 O) 1.88 -8.3 -13.8 -14.1 -14.3 0.78", "Zn 62 (4 O) 2.04 21.9 -16.4 -16.8 -17.2 0.45", "O 133 (InGaZn2, was GaZn3) 2.42 3.72 2.37 2.27 2.43 0.52", "O 113 (Ga2Zn) 2.62 4.92 4.73 4.33 4.96 0.83", "O 158 (In3Ga) 2.70 3.00 2.94 2.70 3.13 0.17", "O 79 (In3Zn) 2.72 -3.39 -2.82 -2.73 -2.95 0.69", "O 120 (InGaZn) 2.74 3.20 3.62 3.26 3.86 0.51", "O 87 (In3Zn) 2.78 1.93 -1.69 1.63 -1.78 0.99", "O 92 (In2Zn) 2.81 4.47 5.51 5.17 5.72 0.15", "O 172 (In2Ga2) 2.82 2.12 2.59 2.45 2.64 0.40", "O 99 (In2Ga) 2.94 5.50 5.54 5.24 5.76 0.44", "O 109 (In2Ga) 3.01 5.13 5.19 4.73 5.46 0.18", "Ga 40 (4 O) 3.12 20.8 12.8 12.9 13.1 0.15", "O 163 (In2GaZn) 3.20 2.30 -2.19 -2.09 -2.31 0.85", "O 125 (In2Ga2) 3.27 3.39 -1.72 -1.70 -1.73 0.59", "In 8 (6 O) 3.29 252 186 185 196 0.69", "In 32 (6 O) 3.33 226 209 206 220 0.37", "In 13 (6 O) 3.40 199 240 240 252 0.36", "Ga 36 (5 O) 3.53 -13.2 -6.4 -6.4 -6.6 0.27", "In 19 (5 O, was 6 O) 3.59 279 354 351 -371 0.98", "O 142 (InGa2, was InGaZn) 3.60 -3.49 4.72 4.43 4.90 0.32", "In 14 (5 O) 3.66 -106 56 55 60 0.66", "Ga 38 (4 O) 3.67 19.8 17.3 17.2 17.9 0.51", "O 167 (In2Ga2, was InGa2) 3.78 4.38 3.38 3.15 3.55 0.25", "O 117 (InGaZn) 3.78 5.34 5.38 4.95 5.61 0.41", "O 159 (In3Zn) 3.81 1.95 3.44 3.25 3.58 0.84", "O 156 (InGaZn) 3.94 5.58 -2.97 2.79 -3.15 0.99"]}, "run_times": ["r²SCAN ground state, with core levels and field gradients, in VASP, 2 runs (174 atoms): 574 to 879 s each on 16 vCPUs (AMD EPYC, Intel Xeon).", "LAK ground state, with core levels and field gradients, in VASP (174 atoms): 1,108 s on 16 vCPUs (Intel Xeon).", "HSE06 ground state, with core levels and field gradients, in VASP (174 atoms): 2,395 s on 16 vCPUs (Intel Xeon)."]}